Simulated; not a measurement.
{"formula": "Ba8RhIr2", "space_group": "C2/m", "property": "plasma frequency and Fermi velocity", "method": {"name": "r²SCAN+rVV10", "program": "The DFT code and BoltzTraP2 26.3.1", "known_error": "In our tests on 28 metals, its plasma frequencies missed the measured ones by 13% in the median and were mostly too high, most of all in the magnets Fe and FeSn, at 1.7 and 2.6 times the measured."}, "notes": ["BoltzTraP2 interpolated the bands from 337 irreducible k-points. The sums over the Fermi surface are at 300 K, without spin–orbit coupling. The plasma frequency is Drude's, unscreened. All electrons are taken to have one mean free path λ, which isn't calculated. Correlations that make electrons heavier are left out.", "These are the figures of the magnetic order that is given, and can change much with that order."], "caution": "The crystal's structure or ground state is in some doubt; see the notes after the results.", "values": {"plasma_frequency_eV": 1.95, "rms_fermi_velocity_1e5_m_per_s": 3.11, "resistivity_times_mean_free_path_1e-16_ohm_m2": 42.6, "lowest_plasma_frequency_eV": 1.78, "highest_plasma_frequency_eV": 2.18, "resistivity_times_mean_free_path_along_best_axis_1e-16_ohm_m2": 34.9, "resistivity_times_mean_free_path_along_worst_axis_1e-16_ohm_m2": 50.0, "spin_polarisation_of_current_percent": 9}, "structure": {"cell": {"a": 14.428, "b": 9.089, "c": 7.594, "beta": 93.07}, "sites": [["Ba", "4i", 0.1353, 0, 0.2981], ["Ba", "4i", 0.3842, 0, 0.705], ["Ba", "8j", 0.1332, 0.2315, 0.8334], ["Rh", "2a", 0, 0, 0], ["Ir", "4i", 0.2727, 0, 0.9895]], "relaxed_in": "r²SCAN+rVV10", "starting_structure": "a calculated one from the Alexandria database"}, "ground_state": {"method": "r²SCAN+rVV10", "program": "dft", "energy_above_hull_meV_per_atom": 71, "magnetic_order": "ferromagnetic", "kind_of_order_is_decided_in_this_method": false}, "notes_on_the_results": {"notes": ["The plasma frequency is 2.18 eV along a, 1.86 normal to the ab plane and 1.78 along b, with a root mean square of 1.95.", "The resistivity times λ is 34.9 × 10⁻¹⁶ Ω m² along a, 45.8 normal to the ab plane and 50.0 along b, with a harmonic mean of 42.6.", "The mean plasma frequency is 1.43 eV for the majority spin and 1.32 eV for the minority spin, which add in squares. In these sums the two spins have 0.32 and 0.36 states per eV and atom, with root-mean-square velocities of 3.34 and 2.88 × 10⁵ m/s. With one relaxation time, the current's spin polarisation is 9%, in favour of the majority spin.", "The remaining notes are on the crystal's structure and ground state.", "The magnetic order is undecided, since no order with opposed spins was tried. DFT often gives a metal weak moments that the real one lacks, so this one's may not be real."]}, "run_times": {"this_property": ["r²SCAN+rVV10 single point with band energies, 5 runs (11 atoms, 192 k-points, spin-polarised): from 79 s (bands at 117 k-points) to 2.6 min (bands at 320 k-points) on 16 vCPUs (AMD EPYC), summing to 10 min.", "BoltzTraP2, band interpolation and Boltzmann transport, 3 runs (11 atoms): from 4 s (11 bands, 48 irreducible k-points) to 4 s (12 bands, 337 irreducible k-points) on 4 vCPUs (AMD EPYC), summing to 12 s.", "Together these used 2.8 vCPU-hours."]}}